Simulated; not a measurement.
{"formula": "AgInSiSe4", "space_group": "I-4", "property": "piezoelectric response", "method": {"name": "r²SCAN+rVV10, from the Berry phases and stresses of strained cells, the Born charges and the vibrations at Γ, at 0 K, with the response to a field in r²SCAN", "program": "dft", "known_error": "In our tests of r²SCAN on three crystals like wurtzite, d₃₃ was 2 to 20% from the measured one, and a soft crystal's coefficients, or those whose electrons' and atoms' parts largely cancel, can be much further off."}, "notes": ["The coefficients are the independent ones of one domain, in Voigt's notation, with x along a and y in the plane of a and b. e is for a held strain, and d for a free crystal. Both change sign in the inverted crystal.", "The remaining notes are on the crystal's structure and ground state.", "r²SCAN+rVV10 puts Cu's and Ag's filled d levels too high, so such a compound's gap is typically 0.6 to 1.1 eV too narrow, and can close."], "caution": "Some of these results are doubtful; see the notes after them.", "values": {"largest_longitudinal_e_C_per_m2": 0.22, "largest_longitudinal_d_pC_per_N": 4.4, "largest_shear_d_pC_per_N": 8.9, "size_of_hydrostatic_d_pC_per_N": 0.0, "largest_longitudinal_g_mV_m_per_N": 49.0, "largest_thickness_coupling_k2_percent": 0.7, "largest_shear_thickness_coupling_k2_percent": 2.4, "largest_clamped_film_e31f_C_per_m2": 0.24, "largest_harvesting_figure_GPa": 0.66, "e_C_per_m2": {"e14": 0.23, "e15": -0.03, "e31": -0.06, "e36": 0.1}, "d_pC_per_N": {"d14": 8.8, "d15": -1.2, "d31": -2.5, "d36": 3.9}, "elastic_constants_GPa": {"C11": 55.1, "C12": 28.5, "C13": 31.4, "C33": 51.9, "C44": 25.7, "C66": 28.3, "C16": 1.9}}, "structure": {"cell": {"a": 5.755, "c": 10.716}, "sites": [["Ag", "2a", 0, 0, 0], ["In", "2c", 0, 0.5, 0.25], ["Si", "2b", 0, 0, 0.5], ["Se", "8g", 0.1952, 0.2497, 0.6287]], "relaxed_in": "r²SCAN+rVV10", "starting_structure": "a calculated one, made by putting other elements into a structure from the Materials Project or the Crystallography Open Database and relaxing it with the learned potential PET-OMat"}, "ground_state": {"method": "r²SCAN+rVV10", "program": "dft", "energy_above_hull_meV_per_atom": 0, "magnetic_order": "none"}, "notes_on_the_results": {"notes": ["The longitudinal e is largest in size along (x, y, z) = (0.51, 0.64, 0.58), at +0.22 C/m². Of that, −0.56 comes from the electrons with the atoms held, and +0.78 from the atoms' shifts.", "A plate's most nearly longitudinal thickness vibration has a coupling k² of up to 0.7%, with the plate's normal along (x, y, z) = (0.49, 0.66, 0.56). Along it, the static permittivity with the cell held is 9.9, and the stiffness against stretching is 73 GPa. A shear thickness vibration's k² is up to 2.4%, with the normal along (x, y, z) = (0.66, 0.75, 0.00). Its motion is along (x, y, z) = (0.00, 0.00, 1.00), with an e of 0.23 C/m² in size and a stiffness at zero field of 25.7 GPa. The static permittivity along that normal is 9.6.", "In a film that its substrate holds in the plane, the transverse coefficient e₃₁,f, which is the charge on its faces for a stretch in the plane, is up to 0.24 C/m² in size, with the film's normal along (x, y, z) = (0.98, 0.00, 0.18). With that normal, e₃₁,f is +0.24 C/m² for a stretch along (x, y, z) = (−0.13, 0.72, 0.69), against −0.20 for one across that. Of the +0.24, −0.46 comes from the electrons with the atoms held, and +0.70 from the atoms' shifts. The harvesting figure e₃₁,f²/ε is up to 0.66 GPa, with the normal along (x, y, z) = (0.98, 0.00, 0.17), where the film's relative permittivity is 9.6.", "In size, the largest longitudinal d is 4.4 pC/N, along (x, y, z) = (0.47, 0.66, 0.58). The largest voltage coefficient g of a plate with electrodes on its faces, which is d over the free crystal's permittivity, both along its normal, is 49.0 mV m/N, along (x, y, z) = (0.48, 0.67, 0.57). The largest shear coefficient of any cut is 8.9 pC/N in size, with the field along (x, y, z) = (0.66, 0.75, 0.00), and the shear in a plane that contains the field. The crystal isn't polar, so an equal pressure on all sides gives no polarisation.", "The electrons' and the atoms' parts largely cancel, so e and the figures that follow from it are rough."]}, "run_times": {"this_property": ["r²SCAN+rVV10 finite-difference Γ-point phonons with their ground state (7 atoms, 5×5×5 k-mesh): 4.9 min on 4 vCPUs (Intel Xeon Platinum 8259CL).", "r²SCAN DFPT permittivity and Born charges with their ground state (7 atoms, 5×5×5 k-mesh, further k-points of its own for the field's response): 13 s on 16 vCPUs (AMD EPYC).", "r²SCAN+rVV10 single point with Berry-phase polarisation, 3 runs (7 atoms, 6×6×6 k-mesh): 16 to 29 s each on 4 vCPUs (AMD EPYC), summing to 67 s.", "r²SCAN+rVV10 single point with Berry-phase polarisation, 2 runs (7 atoms, 6×6×6 k-mesh): 13 s each on 16 vCPUs (AMD EPYC).", "Together these used 34 vCPU-minutes."]}}